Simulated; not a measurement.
{"formula": "K2AmTe3O12", "space_group": "R-3m", "property": "Bader charges", "method": {"name": "r²SCAN, with Bader's analysis of the density", "program": "our DFT code", "known_error": "In our tests on over 100 crystals, our DFT code's and VASP's mean charges of an element differed by 0.01 e in the median, and by about 0.3 e at most, in perchlorates, where our DFT code's match a calculation with all the electrons."}, "notes": ["A Bader charge is not an oxidation state: in a salt it's usually smaller, and in an alloy it also counts how the atoms share the space.", "Our own script averages the atoms' charges, and gives any maximum of the density on a bond between two like atoms of a non-metal or metalloid to those atoms.", "The values leave out spin–orbit coupling.", "The remaining notes are on the crystal's structure and ground state.", "Nearly all the compounds of Am from which the hull is built are copies of like elements' compounds, so a missing competing phase is likelier than usual.", "A partly filled 5f shell has several states in r²SCAN, and a calculation can end in one that is up to 0.1 eV per atom above the lowest, with another gap and another ranking of the magnetic orders. In our tests against measurement, r²SCAN bound trivalent americium too weakly, by about 0.8 eV for each Am atom, and tetravalent by 0.4. So it can make americium divalent where it really isn't.", "r²SCAN puts the filled 5f levels of americium too high and the empty ones too low, so the real gap may be much wider than r²SCAN's, as it was by 1.5 to 2 eV in our tests of three dioxides.", "With spin–orbit coupling a gap in r²SCAN is usually too narrow, so it needn't be nearer the real one than the gap without.", "r²SCAN can choose the wrong magnetic order, or give one to a crystal that really has none."], "caution": "The crystal's structure or ground state is in some doubt; see the notes after the results.", "values": {"mean_charges_e": {"K": 0.93, "Am": 2.45, "Te": 3.49, "O": -1.23}, "mean_basin_volumes_Å3": {"K": 24.2, "Am": 15.8, "Te": 8.5, "O": 16.1}}, "structure": {"cell": {"a": 7.244, "c": 19.11}, "sites": [["K", "6c", 0, 0, 0.395], ["Am", "3a", 0, 0, 0], ["Te", "9d", 0.5, 0, 0.5], ["O", "18h", 0.1327, 0.8673, 0.1848], ["O", "18h", 0.1375, 0.8625, 0.9297]], "relaxed_in": "r²SCAN", "starting_structure": "a guess, made by putting other elements into another crystal's structure, with its cell estimated from like compounds, by learned potentials and a fit to DFT's volumes"}, "ground_state": {"method": "r²SCAN", "program": "our DFT code", "energy_above_hull_meV_per_atom": 0, "magnetic_order": "antiferromagnetic"}, "notes_on_the_results": {"notes": ["The basins leave out 2% of the cell, where the density is under 0.001 electrons per bohr³.", "The remaining notes are on the crystal's structure and ground state.", "The ground state's moments on americium are the spins alone, without the orbital moments that spin–orbit coupling brings. The real moments on americium, and their order, may be quite different, or they may vanish.", "The ground state's band edges weren't searched for again with spin–orbit coupling, so its gap with that may be too wide."]}, "run_times": {"this_property": ["Our DFT code, r²SCAN single point with Bader charges (36 atoms, 100 k-points, spin-polarised): 2.7 min on 16 vCPUs (Intel Xeon)."]}}